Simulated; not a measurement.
{"formula": "Sc2AuGa", "space_group": "P4/mmm", "property": "optical response and colour of a metal", "method": {"name": "r²SCAN", "program": "dft", "known_error": "In our tests on 21 metals, its reflectance near 633 nm missed the measured one by 4 percentage points in the median, but by 19 to 28 in copper, TiN and AuAl₂, and in an earlier test by 38 in VN."}, "notes": ["The spectrum is that of independent particles, without local fields or spin–orbit coupling. The free electrons' damping isn't calculated, but taken as 0.1 eV. The transitions between bands are smeared by 0.1 eV, and their lifetimes, which would smooth peaks and dips, are left out.", "A reflectance is a flat surface's at normal incidence, and the colour is that of its mirror reflection in daylight. They and ε are means over polarisations. The film is free-standing and has that mean ε, and the sunlight is AM1.5G. The sphere is far smaller than the wavelength, and a value for a range is a mean over photon energy.", "r²SCAN puts the filled d bands of Au too high, so any transitions from them begin too low, in a true metal by some tenths of an eV.", "The lowest plasmon is taken as the first energy at which ε₁ rises through zero with an ε₂ under 2, or under 5 if that zero is sharp. The strongest peak of energy loss can lie far higher. Over 8 eV ε₁ often grazes zero, so the plasmon can be many eV wide, and another zero could have counted. Its energy hasn't been tested against measurement."], "structure": {"cell": {"a": 3.329, "c": 6.907}, "sites": [["Sc", "2g", 0, 0, 0.2499], ["Au", "1c", 0.5, 0.5, 0], ["Ga", "1d", 0.5, 0.5, 0.5]], "relaxed_in": "r²SCAN", "starting_structure": "a calculated one from the Alexandria database"}, "values": {"unscreened_plasma_energy_of_free_electrons_eV": 4.24, "least_unscreened_plasma_energy_over_polarisations_eV": 4.15, "polarisation_of_plasmon_and_onset": "none, as they are those of the mean ε", "lowest_plasmon_eV": 12.91, "interband_onset_eV": null, "reflectance_percent": {"450 nm": 45, "550 nm": 51, "633 nm": 54, "650 nm": 55}, "permittivity_at_633_nm": {"ε1": -2.6, "ε2": 17}, "interband_ε2": {"0.5 eV": 31, "0.75 eV": 27, "1 eV": 26, "1.25 eV": 31, "1.5 eV": 26, "2 eV": 16, "3 eV": 12, "5 eV": 9.1}, "plasmonic_quality_−ε1/ε2_at_633_nm": 0.15, "colour_CIELAB": {"L*": 77, "a*": 1, "b*": 6, "C*": 6}, "sunlight_absorbed_by_an_opaque_piece_percent": 44, "daylight_through_a_10_nm_film_percent": 30, "width_of_hyperbolic_range_eV": 0.0, "absorption_of_a_small_sphere_in_water_um2_per_um3": {"400 to 700 nm": 19, "700 to 1350 nm": 5.4}, "mean_interband_ε2_from_800_to_2500_nm": 28}, "ground_state": {"method": "r²SCAN", "program": "dft", "energy_above_hull_meV_per_atom": 23, "magnetic_order": "none"}, "notes_on_the_results": {"notes": ["The free electrons' plasma energy is 4.24 eV (4.2 across c and 4.4 along c). The mean ε₁ first rises through zero at 0.93 eV, but with an ε₂ of 28 that is too damped to count as a plasmon. The lowest zero that is sharp, or has little loss, is the plasmon at 12.91 eV.", "Up to 8 eV, the mean ε₂ of the transitions between bands has local peaks of 32 at 1.3 eV and 11 at 5.4 eV. It is already over 1 at 0.3 eV, the lowest energy that is looked at, so no onset is given. A clear window, in which it stays under 1 just above the plasmon, is looked for only where the plasmon lies under 5 eV.", "At 633 nm, by axis, ε is −4.3 + 16i across c and 0.75 + 18i along c. Depending on the polarisation, it reflects 56% across c and 52% along c, a contrast of 4 points.", "The absorption of a small sphere of it in water has no strong, clear peak between 0.5 and 5 eV, but rises to 48 μm² per μm³ by 5 eV. The sphere's plasmon needs ε₁ near −3.5 and a small ε₂.", "From 1.52 eV to 2.02 eV, ε₁ is negative for one polarisation and positive for another, and that is the widest of several such stretches. But to count as hyperbolic it has to be larger in size than ε₂ in both, and no such range is 0.05 eV wide. Within that stretch it comes nearest at 1.80 eV, where ε is −6.3 + 19i across c and 1.7 + 18i along c."]}, "run_times": {"this_property": ["r²SCAN single point with independent-particle optics (4 atoms, 810 k-points, 33 empty bands, k·p interpolation between the k-points): 5.0 min on 4 vCPUs (AMD EPYC)."]}}